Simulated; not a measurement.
{"formula": "Sc2MgAg", "space_group": "P4/mmm", "property": "orbital make-up of the electronic states", "method": {"name": "r²SCAN, with Löwdin's projections of the states", "program": "our DFT code", "known_error": "In our tests on 61 crystals, our DFT code and VASP agreed within 0.05 eV on a centre and 1 point on a share nine times in ten, but another choice of orbitals often changes a share by 10 to 60% of itself, and typically moves a centre by 0.1 eV, or by 0.3 for an early metal's d and 0.7 for a metal's p."}, "notes": ["Our DFT code projects the states on free atoms' orbitals, made orthogonal by Löwdin's method, and our own script averages over energy, so counts and shares are approximate.", "A shell's centre is the mean energy of the middle 80% of its filled states, over all its element's atoms, and its marks are the means around their 10% and 90% points. Its count includes its share of the bonds, so a formally empty shell has one too.", "Energies are from the Fermi level, and states are counted down to −12 eV, or −17 for Sc 3d. A shell may have gaps between its marks, so its centre is a mean and needn't be a level. Weight in a distant band can pull a mark far out, and the centre too.", "Densities of states are of both spins, and are converged to about 5%, except beside narrow peaks and in dips. Those at the Fermi level are averaged over about 0.1 eV, so beside a steep edge they take in its tail.", "The rest of the states lies in shells that aren't named, such as most elements' outer s, or in no orbital, as between the atoms. Most metals' empty p shells aren't projected on, so their neighbours' counts and shares take in part of that weight.", "The d shell of Sc is wide enough to take in part of the neighbours' states, so its weight in the filled states and at the Fermi level can be too high."], "structure": {"cell": {"a": 3.513, "c": 6.948}, "sites": [["Sc", "2g", 0, 0, 0.2651], ["Mg", "1c", 0.5, 0.5, 0], ["Ag", "1d", 0.5, 0.5, 0.5]], "relaxed_in": "r²SCAN", "starting_structure": "a calculated one from the Alexandria database"}, "values": {"filled_shells": {"Sc 3d": {"electrons_per_atom": 2.0, "centre_eV": -1.28, "lower_mark_eV": -4.1, "upper_mark_eV": -0.2}, "Ag 4d": {"electrons_per_atom": 9.7, "centre_eV": -5.34, "lower_mark_eV": -5.7, "upper_mark_eV": -4.9}}, "states_at_the_fermi_level_per_eV_per_atom": 0.83, "mean_states_per_eV_per_atom_in_ranges_from_the_fermi_level": {"−1.5 to 0 eV": 0.69, "−0.3 to 0 eV": 0.74, "0 to 0.3 eV": 0.92, "0 to 1.5 eV": 1.2}, "shares_at_the_fermi_level_percent": {"Sc 3d": 73, "Ag 4d": 2, "the rest": 25}, "states_at_the_fermi_level_per_eV_per_atom_of_its_element": {"Sc 3d": 1.22, "Ag 4d": 0.069}}, "ground_state": {"method": "r²SCAN", "program": "our DFT code", "energy_above_hull_meV_per_atom": 11, "magnetic_order": "none"}, "notes_on_the_results": {"notes": ["Within 1.5 eV of the Fermi level the density of states, per eV and atom and averaged over about 0.1 eV, is highest (2.07) at +1.45 eV. Within 1.5 eV of the Fermi level it is lowest (0.37) at the lower end of that range."]}, "run_times": {"this_property": ["Our DFT code, r²SCAN single point with density of states (4 atoms, 500 k-points, 3,610-point k-mesh for the density of states): 17 s on 4 vCPUs (AMD EPYC)."]}}